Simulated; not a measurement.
{"film": "amorphous Zr₂Al₂O₇", "gas": "Ne", "method": "Plane-wave PAW DFT in VASP 6.6.1, at Γ, in fixed periodic cells with one neutral molecule or atom of the gas. The learned potential PET-MAD-S 1.6, with D3, proposed the sites and paths, and chose the optimiser's steps. Any structure here was then relaxed on r²SCAN+rVV10's own forces, with a cutoff of 400 eV and VASP's standard PAW datasets for most non-metals. Those settings also gave the vibrations, and leave multiple bonds such as N₂'s about 1% too long. Energies are single points at those structures, with more accurate datasets and a cutoff of 600 eV, in r²SCAN+rVV10, rev-vdW-DF2, PBE0-D3(BJ) and r²SCAN. The last lacks long-range dispersion, and any of them may prefer another site or path than the first's. Spin is assumed to be absent. Energies have no zero-point or thermal term, unless they say so.", "cells": "The film is modelled by 6 periodic cells, with no surface, which were chosen from 8 for a low energy and a wide gap. First the learned potential PET-MAD-S 1.6 quenched them from the melt at a median of about 60 K/ps, with springs to keep hot anions from pairing. r²SCAN, in an earlier build of our DFT code, then aged each by keeping whichever of over 100 local disturbances lowered it, and r²SCAN+rVV10 relaxed it to zero stress. This case tried 5 of them, with their atoms relaxed again in VASP.", "check_against_measurements": "This case has no verdict of its own. r²SCAN+rVV10's medians, with zero-point energy, were compared with measurements by marks that were set beforehand. For He, Ne, H₂, O₂, Ar and N₂ in plain, melt-quenched amorphous SiO₂ they're 0.07 eV from silica glass's heats of solution on average, and five bind too strongly. That passes the mark of 0.1 eV, but is 64% of their mean size, so it shows little more than that they're small. SiO₂ of ordinary density that was built by bond switching does the same.", "known_errors": "These are in r²SCAN+rVV10, with percentages of the values' mean size. A case's cells scatter by 0.12 eV (33%) on average, as a standard deviation, so a median of five is itself rough. In cells of 22 films, nearly all of light elements, eight k-points, relaxing at the final settings, or single points in a second code (our DFT code) each moved the value by at most 0.006 eV (under 2%) on average, as did eight copies of the cell with one molecule, in the learned potential. A harder search from another seed found a site more than 0.05 eV lower in 1 of 30 cells, by 0.38 eV (57% of that one).", "film_alone": {"atoms_in_a_cell": {"Al": 20, "O": 70, "Zr": 20}, "density_g_per_cm3": 4.66, "median_gap_at_Γ_eV": {"r²SCAN+rVV10": 3.95, "rev-vdW-DF2": 3.5, "PBE0-D3(BJ)": 5.84, "r²SCAN": 3.97}}, "definitions": "A cell's energy of solution is that of moving one molecule or atom from the vacuum to the lowest site found in that cell, and is negative where it binds. The gas has to stay whole, with no new covalent bond, though it may bind to a metal's ion, and H₂O, NH₃, HF and H₂ to any cation. The potential relaxed it from dozens of starts in each cell, and r²SCAN+rVV10 from the lowest few of those. A real film also has rare sites that cells so small lack, which could hold the first of a gas more tightly. The gas's vibrations are harmonic, with the film held. One whose force constant is negative or under 0.05 eV/Å² is listed as soft, and is raised to that wherever it's used. The film's strain energy is that of its atoms as they stand, with the gas taken away, minus the relaxed film's. Two of the film's atoms count as bonded up to 0.33 Å beyond their covalent radii's sum, but not a metal to a metal, Si or Ge, nor two cations that only share an edge. A bond is listed as broken or made only if their distance also changes by more than 0.5 Å.", "cells_with_a_value": 5, "median_energy_of_solution_eV": {"r²SCAN+rVV10": 0.27, "rev-vdW-DF2": 0.45, "PBE0-D3(BJ)": 0.43, "r²SCAN": 0.43}, "methods_with_dispersion_agree": {"on_the_sign": true, "spread_eV": 0.18, "as_a_percent_of_r²SCAN+rVV10's": 67}, "r²SCAN+rVV10's_median_with_the_gas's_zero-point_energy_eV": 0.31, "by_cell": {"cell 1": {"energy_above_the_free_gas_eV": {"r²SCAN+rVV10": 0.89, "rev-vdW-DF2": 1.15, "PBE0-D3(BJ)": 1.06, "r²SCAN": 1.04}, "r²SCAN+rVV10": {"zero-point_energy_above_the_free_gas's_eV": 0.05, "gas's_wavenumbers_per_cm": [200, 240, 300], "nearest_contacts_Å": "Ne···O 2.36, Ne···O 2.40, Ne···Zr 2.49, Ne···Zr 2.49, Ne···O 2.53, Ne···O 2.58", "gas's_Bader_charge": -0.06, "from_its_centre_to_the_untouched_film's_nearest_atom_Å": 2.14, "film's_largest_move_Å": "O 0.27", "film's_strain_energy_eV": 0.21, "film's_bonds_changed": "none", "film's_atoms_within_4_Å_of_that_centre": "O -2.24 0.76 0.09; O 1.05 -2.08 0.58; Zr -1.46 0.45 1.96; Zr 2.20 0.55 -1.03; O 0.53 1.01 -2.26; O 1.45 2.13 0.12; O 0.41 0.39 2.56; O -1.38 -0.83 -2.16; O 1.45 -1.21 -2.05; Zr -0.02 -2.58 -1.14; O 2.66 0.04 0.97; O -1.80 -1.51 1.79; Al -2.38 0.64 -1.66; Al 0.10 -0.42 -3.20; Zr 1.98 1.78 2.10; Al 2.72 -1.80 1.33; Zr -0.01 -3.01 2.14; O -1.16 -3.49 0.39; O -1.81 2.02 -2.57; Al -0.05 2.54 -2.87; O -2.39 2.30 2.06; Al 0.80 3.82 0.06"}}, "cell 2": {"energy_above_the_free_gas_eV": {"r²SCAN+rVV10": 0.86, "rev-vdW-DF2": 1.17, "PBE0-D3(BJ)": 0.85, "r²SCAN": 0.99}, "r²SCAN+rVV10": {"zero-point_energy_above_the_free_gas's_eV": 0.04, "gas's_wavenumbers_per_cm": [150, 190, 270], "nearest_contacts_Å": "Ne···O 2.46, Ne···O 2.54, Ne···O 2.54, Ne···O 2.58, Ne···Al 2.64, Ne···Al 2.66", "gas's_Bader_charge": -0.06, "from_its_centre_to_the_untouched_film's_nearest_atom_Å": 2.04, "film's_largest_move_Å": "Al 1.04", "film's_strain_energy_eV": 0.46, "part_of_that_which_stays_once_the_film_is_relaxed_without_the_gas_eV": 0.29, "film's_bonds_changed": {"broken": {"Al–O": 3, "Zr–O": 1}, "made": {"Al–O": 3}}, "film's_atoms_within_4_Å_of_that_centre": "O -1.78 1.32 1.07; O 0.41 -1.41 -2.08; O 1.93 1.14 -1.20; O 2.11 -1.13 0.94; Al -2.29 1.14 -0.64; Al -1.66 -0.08 2.08; O -0.47 -2.50 0.82; O -0.05 -0.44 2.70; O -2.30 -0.34 -1.57; Al 2.82 0.19 0.06; Al 0.59 2.32 -1.58; Al -0.12 -2.71 -0.94; O -1.20 2.11 -1.60; O 0.58 3.02 0.10; Zr 1.12 -2.11 2.17; O 2.62 1.47 1.46; Zr 1.86 -0.14 -2.86; Al 1.55 2.81 1.54; O 0.57 1.48 -3.26; O -2.80 -1.34 1.91; O 3.24 -1.01 -1.42; O -1.69 -2.78 -1.91; O 1.46 -3.60 -0.87"}}, "cell 3": {"energy_above_the_free_gas_eV": {"r²SCAN+rVV10": 0.12, "rev-vdW-DF2": 0.32, "PBE0-D3(BJ)": 0.28, "r²SCAN": 0.27}, "r²SCAN+rVV10": {"zero-point_energy_above_the_free_gas's_eV": 0.03, "gas's_wavenumbers_per_cm": [140, 170, 200], "nearest_contacts_Å": "Ne···O 2.59, Ne···O 2.61, Ne···O 2.65, Ne···O 2.67, Ne···O 2.73, Ne···Al 2.74", "gas's_Bader_charge": -0.05, "from_its_centre_to_the_untouched_film's_nearest_atom_Å": 2.55, "film's_largest_move_Å": "O 0.07", "film's_strain_energy_eV": 0.02, "film's_bonds_changed": "none", "film's_atoms_within_4_Å_of_that_centre": "O 0.27 -2.44 0.83; O -1.45 0.75 2.04; O 1.83 1.83 0.57; O -1.15 -1.69 -1.72; O 1.47 0.73 -2.17; Al -2.46 -0.54 -1.08; O 2.50 -0.95 1.07; Zr 2.85 0.29 -0.55; O -1.05 2.66 -0.64; Al 0.56 2.91 0.07; O -2.46 -1.64 0.48; O -1.77 0.54 -2.40; Al -2.42 -0.74 1.96; Zr -0.06 -0.30 -3.32; O -3.23 0.83 -0.13; Zr -2.28 2.34 0.96; O 2.85 -1.61 -1.43; Zr -1.02 -3.40 -0.46; O 1.15 0.49 3.40; Zr 2.23 -2.88 0.10; Al -0.58 0.56 3.62; O -1.31 -1.44 3.18; Al 2.43 -0.78 2.87; O -0.15 3.49 1.60; O 0.93 -3.57 -1.35"}}, "cell 4": {"energy_above_the_free_gas_eV": {"r²SCAN+rVV10": 0.24, "rev-vdW-DF2": 0.42, "PBE0-D3(BJ)": 0.42, "r²SCAN": 0.4}, "r²SCAN+rVV10": {"zero-point_energy_above_the_free_gas's_eV": 0.03, "gas's_wavenumbers_per_cm": [150, 200, 220], "nearest_contacts_Å": "Ne···O 2.61, Ne···O 2.63, Ne···O 2.63, Ne···O 2.65, Ne···O 2.69, Ne···O 2.72", "gas's_Bader_charge": -0.05, "from_its_centre_to_the_untouched_film's_nearest_atom_Å": 2.55, "film's_largest_move_Å": "O 0.07", "film's_strain_energy_eV": 0.04, "film's_bonds_changed": "none", "film's_atoms_within_4_Å_of_that_centre": "O 1.86 1.27 1.31; O 0.33 -1.32 2.25; O -2.42 0.50 -0.89; O 1.00 0.09 -2.45; O -1.18 2.10 1.18; O 2.34 -1.39 0.00; O -0.78 -1.89 -1.81; Al -2.54 1.08 0.79; Zr -2.42 -1.54 -0.65; Al 2.34 -0.70 -1.65; O -1.00 -2.81 0.60; O -2.59 -0.52 1.52; Zr 1.16 -2.67 1.02; O -0.84 2.54 -1.63; Al 0.42 1.83 -2.76; Zr 0.40 2.14 2.55; Al -0.38 -0.90 -3.22; O 3.20 0.76 -1.10; Al -0.86 3.46 -0.10; Zr 2.50 2.57 -0.16; O -1.17 0.71 -3.37; O 0.81 3.50 0.72; Zr -1.58 -2.07 2.59; Al -2.37 1.71 -2.42; Zr 3.70 0.10 1.14"}}, "cell 5": {"energy_above_the_free_gas_eV": {"r²SCAN+rVV10": 0.27, "rev-vdW-DF2": 0.45, "PBE0-D3(BJ)": 0.43, "r²SCAN": 0.43}, "r²SCAN+rVV10": {"zero-point_energy_above_the_free_gas's_eV": 0.03, "gas's_wavenumbers_per_cm": [150, 180, 200], "nearest_contacts_Å": "Ne···O 2.45, Ne···O 2.57, Ne···O 2.59, Ne···O 2.63, Ne···O 2.75, Ne···O 2.84", "gas's_Bader_charge": -0.05, "from_its_centre_to_the_untouched_film's_nearest_atom_Å": 2.26, "film's_largest_move_Å": "O 0.21", "film's_strain_energy_eV": 0.08, "film's_bonds_changed": "none", "film's_atoms_within_4_Å_of_that_centre": "O -0.11 0.02 -2.45; O 2.33 -0.90 0.61; O -0.74 -2.31 0.93; O 0.36 1.93 1.75; O -2.31 0.95 1.15; O -0.75 2.60 -0.88; Zr 2.23 1.22 1.33; Zr -2.00 -1.00 1.87; Zr -2.49 1.55 -0.81; O -2.70 -0.30 -1.44; O 1.77 2.58 -0.20; Al -1.35 1.99 2.32; Al 0.24 3.37 0.52; O -0.99 0.38 3.31; O 3.14 0.06 -1.64; Zr -1.48 -1.18 -3.03; Zr 1.76 -0.36 -3.20; O 0.61 -1.75 3.24; O -2.02 -2.74 -1.66; O 2.49 0.03 3.04; O 2.15 -2.27 -2.40; Zr 2.57 -1.91 2.36; Zr 3.39 -1.89 -0.88; O 1.73 1.85 -3.08"}}}, "run_times": ["r²SCAN+rVV10 relaxation and vibrations of the free gas, in VASP (1 atoms): 50 s on 16 vCPUs (AMD EPYC).", "single points in r²SCAN+rVV10, then rev-vdW-DF2, then r²SCAN, then PBE0-D3(BJ), in VASP, 17 runs (1 to 111 atoms): 209 to 4,424 s each on 16 vCPUs (AMD EPYC, Intel Xeon).", "r²SCAN+rVV10 relaxation of the film alone, in VASP, 12 runs (110 atoms): 166 to 1,025 s each on 16 vCPUs (AMD EPYC, Intel Xeon).", "the search for sites and paths with the learned potential PET-MAD-S 1.6, 5 runs (111 atoms): 3,133 to 5,264 s each on 16 vCPUs (AMD EPYC, Intel Xeon).", "r²SCAN+rVV10 relaxation of the gas at a site, in VASP, 13 runs (111 atoms): 204 to 672 s each on 16 vCPUs (AMD EPYC, Intel Xeon).", "r²SCAN+rVV10 search for the saddle at a top, in VASP, 23 runs (111 atoms): 389 to 1,763 s each on 16 vCPUs (AMD EPYC, Intel Xeon).", "r²SCAN+rVV10 relaxations from both sides of the highest top, in VASP, 5 runs (111 atoms): 1,593 to 1,998 s each on 16 vCPUs (AMD EPYC, Intel Xeon).", "single points in r²SCAN+rVV10, in VASP, 10 runs (110 atoms): 269 to 797 s each on 16 vCPUs (AMD EPYC, Intel Xeon).", "r²SCAN+rVV10 vibrations of the gas in the held film, in VASP, 10 runs (111 atoms): 375 to 710 s each on 16 vCPUs (AMD EPYC, Intel Xeon)."]}